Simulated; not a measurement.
{"formula": "In6TeO12", "space_group": "R-3", "property": "point defect", "of": {"defect": "Te on In's site"}, "method": {"name": "r²SCAN supercell at one k-point, searched from several starting structures in PBEsol, relaxed in VASP, given its energies by single points in our DFT code, corrected for its size, and set against HSE06's band edges", "program": "VASP 6.6.1 for the supercells' structures, with our DFT code for their energies, our DFT code for the band edges and the permittivity, and pydefect 0.10.1 for the correction", "known_error": "This sort of defect wasn't checked systematically, but donors' levels deeper than 0.1 eV were 0.4 eV from measured ones on average, and anion vacancies' 0.6 eV; formation energies were 0.5 eV off for Schottky and Frenkel pairs, nearly all in halides, and a like calculation of neutral oxygen vacancies was 0.8 eV off. All those tests but the oxygen vacancies' had VASP's energies for the supercells, and not our DFT code's. The cells weren't relaxed again in our DFT code, which would usually change the energies only slightly. A capture's relaxation and emission peak are more sensitive to that."}, "notes": ["Charges from +3 to +1 were calculated, in a supercell of 76 atoms whose images lie 9.5 Å apart. There, at one mean-value k-point, away from Γ, VASP relaxed eleven defect structures with PBEsol, and then, with r²SCAN, the best at each charge that the defect held. A relaxation stops, often at its first step in the second functional, once it is predicted to gain under 4 meV more in the first or 8 meV in the second, and that gain is counted. One that runs out of steps may have up to 50 meV left. The size correction (after Kumagai and Oba) uses a static permittivity of 14.0 to 15.0 by axis.", "The remaining notes are on the crystal's structure and ground state.", "The gap of an oxide of Zn, Cd, In or tetravalent Sn in r²SCAN is often half the real one."], "caution": "Some of these results are doubtful; see the notes after them.", "values": {"host_band_gap_eV": 2.87, "stable_charges": [3, 1], "further_charges_may_be_stable": true, "transition_levels": [{"charges": "+3/+1", "above_valence_band_eV": 1.87, "below_conduction_band_eV": 1.0}], "formation_energy_with_fermi_level_at_valence_band_top_eV": {"+3": -5.53, "+2": -3.57, "+1": -1.79}, "formation_energy_with_fermi_level_in_mid_gap_eV": -1.23, "growth_for_these_energies": {"favours_the_defect": "most", "chemical_potentials_from_elements_at_0_K_eV": {"Te": -0.19, "In": -2.23}, "in_equilibrium_with": ["solid In₂O₃ from the Materials Project", "solid In₂TeO₆ from the Materials Project", "solid In₂(TeO₃)₃ from the Materials Project"]}, "opposite_growth": {"chemical_potentials_from_elements_at_0_K_eV": {"Te": -1.68, "In": -2.98}, "in_equilibrium_with": ["O₂ gas at 1000 K and 1 bar", "solid In₂O₃ from the Materials Project", "solid In₂TeO₆ from the Materials Project"], "adds_to_formation_energy_eV": 0.75}, "capture_of_a_carrier": {"charge_before": 1, "captures": "hole", "zero_phonon_line_eV": 1.78, "relaxation_energy_eV": 0.81, "mean_phonon_energy_meV": 60, "huang_rhys_factor": 13.4, "classical_barrier_to_nonradiative_capture_eV": 0.29, "emission_peak_if_radiative_eV": 0.97, "emission_width_at_300_K_eV": 0.57}}, "structure": {"cell": {"a": 9.479, "c": 9.016}, "sites": [["In", "18f", 0.0361, 0.2507, 0.6447], ["Te", "3a", 0, 0, 0], ["O", "18f", 0.0221, 0.2207, 0.3962], ["O", "18f", 0.0272, 0.1839, 0.8842]], "relaxed_in": "r²SCAN", "starting_structure": "a calculated one from the Materials Project"}, "ground_state": {"method": "r²SCAN", "program": "our DFT code", "energy_above_hull_meV_per_atom": 4, "magnetic_order": "none"}, "notes_on_the_results": {"notes": ["Aligned by the mean electrostatic potential, HSE06's valence-band top lies 0.75 eV below r²SCAN's, and its conduction-band bottom 0.21 eV above r²SCAN's, whose gap is 1.90 eV with the supercell's settings. These values leave out spin–orbit coupling, which hardly changes the ground state's gap. Unless it is said below, a deep level stays put while those edges move, so its depth changes by that edge's shift.", "The formation energies and levels are from single points in our DFT code with r²SCAN, at the same k-point, on the structures that VASP relaxed: the perfect cell's and the defect's at charges of +3, +2 and +1. The elements' energies are our DFT code's too, as the chemical potentials are. The structures, the spins, the orbitals that decide which states count, the band masses and the relaxation that follows a capture are VASP's. So are r²SCAN's own gap and band edges above, and the energy by which the perfect crystal traps a carrier, which therefore compares only roughly with the energies here.", "The level (+3/+1) takes more than one electron at once, but there the charge +2 lies 0.09 eV higher, so near that a negative U isn't shown.", "At a charge of +3, it has 6 O at 1.89 to 2.08 Å, where In had 6 O at 2.08 to 2.30 Å. At a charge of +1, it has 5 O at 2.03 to 2.18 Å, where In had 6 O at 2.08 to 2.30 Å (of which 1 O is now 2.50 Å away).", "These energies put the crystal 4 meV per atom above its competing phases of other formulas, which is within the functional's error, so it is taken as level with them, which narrows the chemical potentials' range or fixes them.", "At a charge of +1 the defect can capture a hole from the valence-band top, which frees 1.78 eV. The atoms then move, by 1.7 amu^½ Å in mass-weighted distance, and give 0.81 eV to phonons, so the emission peaks at 0.97 eV. Of that relaxation, 0.31 eV is the correction for the cell's size, mostly for the ions' polarisation beyond it. The motion and its forces are only those within the cell. By the forces that set off that motion, the phonons' mean energy is 60 meV, and so the Huang–Rhys factor is 13. That makes the band 0.52 eV wide at half its height in the cold, and 0.57 eV at 300 K. The two states' parabolas cross 0.29 eV up, which is the classical barrier to capture without light. Any error in HSE06's gap passes into these energies. This capture is at the level (+2/+1), 1.78 eV above the valence-band top and 1.09 eV below the conduction-band bottom. That isn't among the levels above, since the state at a charge of +2 misses being stable by 0.09 eV where it comes nearest. In that state, with one unpaired electron and 68% of the atoms' spin on one Te and three O, it has 6 O at 1.99 to 2.35 Å, where In had 6 O at 2.08 to 2.30 Å. Stiff modes rule the phonons' mean energy, so the Huang–Rhys factor is a lower bound. The hole is taken from its band's edge, though by this method it first traps itself in this crystal, by 0.43 eV, which would lower the zero-phonon line by as much. In our tests in GaN, this method's emission peaks were 0.15 to 0.9 eV too low.", "No run was made at a negative charge, since the search stops where PBEsol shows no level of the defect's own for more electrons, so such a state isn't ruled out. No search was made for a distortion that traps its electron on the host's atoms, and one so light is taken to stay free.", "No charge more negative than +1 was calculated. The defect may rearrange again to take more carriers, so which of those are stable isn't known.", "These numbers aren't settled, and are only for information. With the Fermi level at the valence-band top, the formation energy came out at 1.06 eV at a charge of 0. Counted from the valence-band top, the runs put the level (+1/0) at 2.86 eV.", "O₂ is taken as no richer than at 1000 K and 1 bar, and all else is at 0 K. With the Fermi level less than 1.84 eV above the valence-band top its energy is below zero, so it would form until it had pushed the Fermi level back.", "Only the nearest neighbours are listed, so longer bonds may be left out. HSE06 often makes so wide a gap too narrow, by a few tenths of an eV or, in the widest, by over 2 eV, so levels may lie further from one edge or both than is given, and one just inside the true gap may be missed. The edges' error also passes into the formation energies of charged states, and of those with a shallow or localised carrier."]}, "run_times": {"this_property": ["Our DFT code, HSE06 single point with band energies (19 atoms, 54 k-points, bands at 2 k-points): 71 s on 16 vCPUs (AMD EPYC).", "Our DFT code, r²SCAN single point with band energies (19 atoms, 100 k-points, bands at 4 k-points): 13 s on 4 vCPUs (AMD EPYC).", "Our DFT code, r²SCAN DFPT Γ-point phonons, permittivity and Born charges with their ground state (19 atoms, 81 k-points, further k-points of its own for the field's response): 58 s on 16 vCPUs (AMD EPYC).", "pydefect, finite-size charge corrections, 16 runs: 2 to 3 s each on 4 vCPUs (AMD EPYC), summing to 41 s.", "Our DFT code, r²SCAN single point, 4 runs (76 atoms, 1 k-point): from 32 s (charged cell) to 1.9 min (spin-polarised, charged cell) on 4 vCPUs (Intel Xeon), summing to 4.2 min.", "Its runs, timed or not, include those on the perfect crystal, and any on an element, but not those behind its hull of competing phases."]}}